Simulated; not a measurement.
{"formula": "Ba2RuO5", "space_group": "I4mm", "property": "spontaneous polarisation and its reversal", "method": {"name": "r²SCAN, with a search for a non-polar structure from which the Berry phase could be followed, at 0 K", "program": "The DFT code, with our own scripts for that search", "known_error": "The error of these figures isn't known, since our tests against measurement counted no such run."}, "notes": ["Of two far references that were found, DFT was given only the one that a learned potential, PET-OMat, chose after relaxing each itself. No value here is the potential's.", "References were sought only in the crystal's primitive cell. An antipolar order that needs a larger cell wasn't tried, and could lie far lower, even below the crystal.", "The search can miss a real ferroelectric, as in our tests it did NaNO₂, which reverses by turning its groups."], "caution": "Some of these results are doubtful; see the notes after them.", "values": {"spontaneous_polarisation_μC_per_cm2": null, "switching_barrier_upper_bound_meV_per_atom": null, "polar_well_depth_upper_bound_meV_per_atom": null, "ideal_switching_field_upper_bound_MV_per_cm": null}, "structure": {"cell": {"a": 6.156, "c": 7.36}, "sites": [["Ba", "4b", 0, 0.5, 0], ["Ru", "2a", 0, 0, 0.2005], ["O", "2a", 0, 0, 0.9704], ["O", "8c", 0.2062, 0.2062, 0.2802]], "relaxed_in": "r²SCAN", "starting_structure": "a calculated one from the Alexandria database"}, "ground_state": {"method": "r²SCAN", "program": "dft", "energy_above_hull_meV_per_atom": 106, "magnetic_order": "none"}, "notes_on_the_results": {"notes": ["This run failed a check, so its figures are only in these notes, as calculated, and aren't given as values. The non-polar structure that was found is so distant that, without a firm path to it, it says little of the polar well.", "No polarisation or barrier is given. The reference is a non-polar structure halfway to the reversed crystal, but it has no gap, or one under 0.15 eV, in r²SCAN (whose gaps are usually too narrow). Each atom is taken straight to a nearby place of its kind in the reversed copy, so routes on which a group turns far, and most on which layers slide, aren't tried.", "Relaxed with its symmetry held, the reference has space group I4/mmm, and came out 690 meV per atom above the crystal.", "With its own axes and origin, it has a = 6.226 Å and c = 7.08 Å, with Ba at 4d (0, 0.5, 0.25), Ru at 2a (0, 0, 0), O at 2b (0, 0, 0.5) and O at 8h (0.2084, 0.2084, 0).", "The reference lies so high that it says little of how firmly the crystal is polar, and no depth is given for the polar well.", "The search found only far references, which take a large shear, or a shift of over 1.2 Å for some atom or 0.56 Å as a root mean square. A real crystal may well not switch by so long a route.", "The remaining notes are on the crystal's structure and ground state.", "Another structure of this formula, one from OQMD in space group P4/mmm, lies 34 meV per atom below the crystal.", "At its size, the gap in r²SCAN is typically 20 to 40% too narrow, by our tests, and can be under half the real one."]}, "run_times": {"this_property": ["The learned potential PET-OMat, screening of polarisation-switching paths (8 atoms, 2 paths): 19 s on 4 vCPUs (AMD EPYC).", "r²SCAN relaxation, 2 runs (8 atoms): 7 s (7×7×7 k-mesh, 2 steps) and 29 s (5×5×5 k-mesh, 6 steps) on 4 vCPUs.", "r²SCAN relaxation (8 atoms, 9×9×9 k-mesh, 4 steps): 18 s on 16 vCPUs (Intel Xeon).", "Together these used 8.5 vCPU-minutes."]}}